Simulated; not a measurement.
{"formula": "Zr6RuN", "space_group": "P-1", "property": "orbital make-up of the electronic states", "method": {"name": "r²SCAN, with Löwdin's projections of the states", "program": "our DFT code", "known_error": "In our tests on 61 crystals, our DFT code and VASP agreed within 0.05 eV on a centre and 1 point on a share nine times in ten, but another choice of orbitals often changes a share by 10 to 60% of itself, and typically moves a centre by 0.1 eV, or by 0.3 for an early metal's d and 0.7 for a metal's p."}, "notes": ["Our DFT code projects the states on free atoms' orbitals, made orthogonal by Löwdin's method, and our own script averages over energy, so counts and shares are approximate.", "A shell's centre is the mean energy of the middle 80% of its filled states, over all its element's atoms, and its marks are the means around their 10% and 90% points. Its count includes its share of the bonds, so a formally empty shell has one too.", "What a shell has below the lowest energy that is counted, as in the 2s bands of N, O and F, is left out, so its count can be short.", "Energies are from the Fermi level, and states are counted down to −12 eV. A shell may have gaps between its marks, so its centre is a mean and needn't be a level. Weight in a distant band can pull a mark far out, and the centre too.", "Densities of states are of both spins, and are converged to about 5%, except beside narrow peaks and in dips. Those at the Fermi level are averaged over about 0.1 eV, so beside a steep edge they take in its tail.", "The rest of the states lies in shells that aren't named, such as most elements' outer s, or in no orbital, as between the atoms. Most metals' empty p shells aren't projected on, so their neighbours' counts and shares take in part of that weight."], "values": {"filled_shells": {"Zr 4d": {"electrons_per_atom": 2.9, "centre_eV": -1.78, "lower_mark_eV": -4.2, "upper_mark_eV": -0.4}, "Ru 4d": {"electrons_per_atom": 7.4, "centre_eV": -2.53, "lower_mark_eV": -3.2, "upper_mark_eV": -1.4}, "N 2p": {"electrons_per_atom": 4.1, "centre_eV": -4.87, "lower_mark_eV": -5.4, "upper_mark_eV": -2.4}}, "states_at_the_fermi_level_per_eV_per_atom": 0.55, "mean_states_per_eV_per_atom_in_ranges_from_the_fermi_level": {"−1.5 to 0 eV": 0.89, "−0.3 to 0 eV": 0.61, "0 to 0.3 eV": 0.55, "0 to 1.5 eV": 0.91}, "shares_at_the_fermi_level_percent": {"Zr 4d": 79, "Ru 4d": 5, "N 2p": 1, "the rest": 15}, "states_at_the_fermi_level_per_eV_per_atom_of_its_element": {"Zr 4d": 0.58, "Ru 4d": 0.21, "N 2p": 0.048}}, "structure": {"cell": {"a": 5.079, "b": 5.749, "c": 5.855, "alpha": 97.48, "beta": 113.6, "gamma": 90.95}, "sites": [["Zr", "2i", 0.1098, 0.6373, 0.2369], ["Zr", "2i", 0.2584, 0.1759, 0.513], ["Zr", "2i", 0.4376, 0.7137, 0.8406], ["Ru", "1a", 0, 0, 0], ["N", "1h", 0.5, 0.5, 0.5]], "relaxed_in": "r²SCAN", "starting_structure": "a calculated one from the Alexandria database"}, "ground_state": {"method": "r²SCAN", "program": "our DFT code", "energy_above_hull_meV_per_atom": 61, "magnetic_order": "none"}, "notes_on_the_results": {"notes": ["Within 1.5 eV of the Fermi level the density of states, per eV and atom and averaged over about 0.1 eV, is highest (1.28) at −1.20 eV. Within 1.5 eV of the Fermi level it is lowest (0.55) at the Fermi level."]}, "run_times": {"this_property": ["Our DFT code, r²SCAN single point with density of states (8 atoms, 336 k-points, 2,184-point k-mesh for the density of states): 78 s on 16 vCPUs (Intel Xeon)."]}}